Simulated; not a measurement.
{"formula": "BiSb3S6", "space_group": "P2_1/m", "property": "band gap", "method": {"name": "HSE06, without phonons or spin–orbit coupling, but for the values that name the coupling", "program": "dft", "known_error": "In our tests on 56 compounds of Tl, Pb or Bi, HSE06 without spin–orbit coupling missed the measured gap by 0.5 eV on average, and was usually too wide."}, "notes": ["HSE06's band edges were sought on its k-mesh, at points where the ground state's bands lie at or near their edges, and where its own levels pointed to a narrower gap. So a place that symmetry doesn't fix is usually taken from those bands, and is only rough.", "The change that spin–orbit coupling makes to the gap is from HSE06 made self-consistent with it.", "In our tests on 16 gaps under 4 eV, HSE06 with the coupling was 0.2 eV narrower than measured on average, and it can be 1 eV narrower in an ionic crystal.", "Coordinates of k are in the reciprocal axes of the conventional cell."], "values": {"band_gap_eV": 1.4, "gap_type": "indirect", "valence_top_at": "zone-boundary point k = (0, 0, 0.5)", "conduction_bottom_at": "Γ", "least_direct_gap_eV": 1.5, "least_direct_gap_at": "near k = (0.14, 0, 0.09)", "band_gap_with_spin_orbit_eV": 1.24, "least_direct_gap_with_spin_orbit_eV": 1.35}, "structure": {"cell": {"a": 11.314, "b": 3.868, "c": 11.591, "beta": 100.21}, "sites": [["Bi", "2e", 0.1803, 0.25, 0.0144], ["Sb", "2e", 0.3419, 0.25, 0.4112], ["Sb", "2e", 0.5783, 0.25, 0.1589], ["Sb", "2e", 0.9665, 0.25, 0.6916], ["S", "2e", 0.1245, 0.25, 0.4525], ["S", "2e", 0.2715, 0.25, 0.7945], ["S", "2e", 0.62, 0.25, 0.4437], ["S", "2e", 0.6159, 0.25, 0.9572], ["S", "2e", 0.7844, 0.25, 0.7751], ["S", "2e", 0.9591, 0.25, 0.1152]], "relaxed_in": "r²SCAN+rVV10", "starting_structure": "a calculated one from the Alexandria database"}, "ground_state": {"method": "r²SCAN+rVV10", "program": "dft", "energy_above_hull_meV_per_atom": 22, "band_gap_eV": 0.98, "band_gap_with_spin_orbit_eV": 0.86, "magnetic_order": "none"}, "notes_on_the_results": {"notes": ["At their nearest, the two edges' k-points lie 0.28 Å⁻¹ apart."]}, "run_times": {"this_property": ["HSE06 single point with band energies (20 atoms, 36 k-points, bands at 4 k-points): 36 s on 32 vCPUs (AMD EPYC).", "HSE06 single point with band energies (20 atoms, 15 k-points, bands at 3 k-points): 27 s on 16 vCPUs (AMD EPYC).", "HSE06+SOC single point with band energies (20 atoms, 15 k-points, bands at 3 k-points): 5.2 min on 8 vCPUs (AMD EPYC).", "Together these used 68 vCPU-minutes."]}}